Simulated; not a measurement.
{"formula": "Eu3Ga8", "space_group": "Immm", "property": "plasma frequency and Fermi velocity", "method": {"name": "r²SCAN", "program": "The DFT code and BoltzTraP2 26.3.1", "known_error": "In our tests on 28 metals, its plasma frequencies missed the measured ones by 13% in the median and were mostly too high, most of all in the magnets Fe and FeSn, at 1.7 and 2.6 times the measured."}, "notes": ["BoltzTraP2 interpolated the bands from 7623 irreducible k-points. The sums over the Fermi surface are at 300 K, without spin–orbit coupling. The plasma frequency is Drude's, unscreened. All electrons are taken to have one mean free path λ, which isn't calculated. Correlations that make electrons heavier are left out.", "These are the figures of the magnetic order that is given, and can change much with that order.", "The remaining notes are on the crystal's structure and ground state.", "r²SCAN puts Eu's filled 4f levels too high, which narrows the gap of a compound of divalent Eu or closes it, and its volume can be 5% too small.", "r²SCAN can choose the wrong magnetic order in a metal."], "caution": "The crystal's structure or ground state is in some doubt; see the notes after the results.", "structure": {"cell": {"a": 4.295, "b": 4.416, "c": 25.427}, "sites": [["Eu", "2a", 0, 0, 0], ["Eu", "4j", 0.5, 0, 0.1479], ["Ga", "4i", 0, 0, 0.2494], ["Ga", "4i", 0, 0, 0.4514], ["Ga", "4j", 0.5, 0, 0.3074], ["Ga", "4j", 0.5, 0, 0.4049]], "relaxed_in": "r²SCAN", "starting_structure": "a measured one from the Crystallography Open Database"}, "values": {"plasma_frequency_eV": 3.22, "rms_fermi_velocity_1e5_m_per_s": 3.95, "resistivity_times_mean_free_path_1e-16_ohm_m2": 22.3, "lowest_plasma_frequency_eV": 1.75, "highest_plasma_frequency_eV": 3.87, "resistivity_times_mean_free_path_along_best_axis_1e-16_ohm_m2": 17.0, "resistivity_times_mean_free_path_along_worst_axis_1e-16_ohm_m2": 53.9, "spin_polarisation_of_current_percent": -24}, "ground_state": {"method": "r²SCAN", "program": "dft", "energy_above_hull_meV_per_atom": 0, "magnetic_order": "ferromagnetic", "kind_of_order_is_decided_in_this_method": false}, "notes_on_the_results": {"notes": ["The plasma frequency is 3.87 eV along a, 3.62 along b and 1.75 along c, with a root mean square of 3.22.", "The resistivity times λ is 17.0 × 10⁻¹⁶ Ω m² along a, 17.5 along b and 53.9 along c, with a harmonic mean of 22.3.", "The mean plasma frequency is 1.99 eV for the majority spin and 2.54 eV for the minority spin, which add in squares. In these sums the two spins have 0.41 and 0.15 states per eV and atom, with root-mean-square velocities of 2.85 and 6.02 × 10⁵ m/s. With one relaxation time, the current's spin polarisation is 24%, in favour of the minority spin.", "The remaining notes are on the crystal's structure and ground state.", "The magnetic order is undecided, since the lowest states are too close to rank with confidence."]}, "run_times": {"this_property": ["r²SCAN single point with band energies, 29 runs (11 atoms, 400 k-points, spin-polarised): from 27 s (bands at 75 k-points) to 97 s (bands at 544 k-points) on 16 vCPUs (AMD EPYC), summing to 28 min.", "BoltzTraP2, band interpolation and Boltzmann transport, 5 runs (11 atoms): from 11 s (30 bands, 75 irreducible k-points) to 77 s (32 bands, 2,568 irreducible k-points) on 4 vCPUs, summing to 2.4 min.", "BoltzTraP2, band interpolation and Boltzmann transport (11 atoms, 32 bands, 7,623 irreducible k-points): 4.6 min on 32 vCPUs (AMD EPYC).", "Together these used 10 vCPU-hours."]}}